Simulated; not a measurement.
{"material": "Yb₃Ge₅ on H-terminated diamond(001)", "family": "contacts to diamond", "design": {"semiconductor": "diamond", "face": "(001)", "contact": "Yb3Ge5", "termination": "H"}, "name": "Yb₃Ge₅ on H-terminated diamond(001)", "semiconductor": "diamond", "semiconductor_face": "(001)", "contact": "Yb3Ge5", "contact_structure": "AlB₂ type with ordered vacancies", "contact_space_group": "P-62m", "spin": "none, so any magnetic order is left out", "terminating_element": "H", "segregated_element": null, "method": "Periodic cells of alternating semiconductor and contact, each with two interfaces and its own orientation of the contact, which takes the strain. The learned potential PET-MAD chose each cell's endings and arrangement. Our DFT code then relaxed all but the semiconductor's middle in r²SCAN (PAW, 480 eV). The shape in which the cell was searched couldn't hold the diamond's dimers in straight rows, so after its relaxation it was doubled, its dimers were aligned, and the potential and then r²SCAN relaxed it again, on the same k-points. A barrier joins r²SCAN's Fermi level to the bulk's HSE06 band edges through the electrostatic potential in that middle, with spin–orbit coupling in the valence edge. It and the interface energy are means of the cell's two interfaces. The interface energy is against the bulk semiconductor and the strained contact, whose strain energy is r²SCAN's, at the chemical potentials given, which are in the middle of any range that is left free, and against the pure element for any added atoms. What any stress in that crystal adds to their difference is taken out. The comparison with measurements doesn't test that strain energy. The interface energy with no reservoir has each cell at the potentials that favour it least, of those that the two crystals allow. A relaxation has settled once its forces are under 0.12 eV/Å and the next step promises under 0.03 eV, or once they are under 0.35 eV/Å and two steps have gained under 0.03 eV.", "check_against_measurements": {"summary": "This method failed its comparison with measurements on such contacts. Against published hole barriers of 38 contacts on bare or terminated diamond, it was 0.62 eV off (root mean square), and 0.31 eV too high on average. The difference between two contacts or terminations was 0.66 eV off, which ties with the 0.67 eV of predicting none. Compounds and interface energies are unchecked. That comparison came before terminated faces were made to keep their order, and a rerun of most of those cases was no better. The calculated gap is 5.30 eV, against a measured 5.47 (as quoted by Baumann and Nemanich, Journal of Applied Physics 83, 2072, 1998). So these values are this method's, and aren't known to be a real contact's.", "properties": {}}, "notes": ["with one cell, the barrier is that of the arrangement found, and another search could give a different one", "every interface is clean and at 0 K; the search lets the outer 3 to 4 Å of each crystal mix, which for a reactive metal can take up most or all of the contact, as that may be only 11 Å thick", "the search is short and can miss the lowest arrangement, and the barriers have no image lowering or band bending", "the k-mesh is shifted to leave out the zone's centre, so states at a band's very edge aren't sampled; a negative barrier means that the Fermi level lies in the band, and its size is rough", "VASP supplied the band edges' small steps from the k-mesh to the true extrema, and the spin–orbit shift", "each face has one terminating atom for each of its outer atoms, and the search favoured arrangements that keep that layer on it under the contact"], "caution": "Some of these results are doubtful; see the notes after them.", "electron_barrier_eV": 3.96, "hole_barrier_eV": 1.33, "hse06_band_gap_eV": 5.3, "interface_energy_J_per_m2": 1.06, "interface_energy_with_no_reservoir_J_per_m2": 1.14, "values_are": "means over the cells", "cells_without_a_result": 0, "barrier_standard_error_eV": 0.14, "barrier_standard_error_is": "from the 0.14 eV by which such a contact's cells usually scatter", "chemical_potentials_against_the_elements_eV": {"C": 0.0, "Yb": -0.88, "Ge": -0.53}, "cells": [{"contact_face": "(10-11)", "contact_strains_percent": [3.7, -2.1], "area_angstrom2": 101.4, "formula": "C304H32Ge38Yb24", "electron_barrier_eV": 3.96, "hole_barrier_eV": 1.33, "interface_energy_J_per_m2": 1.06, "k_mesh": [4, 2, 1], "largest_force_eV_per_angstrom": 0.165, "relaxation_settled": true, "thickest_mixed_layer_angstrom": 0.0, "contact_atoms": 62, "contact_atoms_over_3.6_angstrom_from_the_semiconductors": 61, "structure_from_the_learned_potential": {"lattice_angstrom": [[-5.035, 5.035, 0.0], [-5.035, -15.106, 0.0], [-0.059, 3.8, 35.843]], "species": ["Ge", "Yb", "Ge", "Ge", "Yb", "Ge", "Ge", "Yb", "H", "H", "H", "H", "H", "H", "H", "H", "C", "C", "C", "C", "C", "C", "C", "C", "C", "C", "C", "C", "C", "C", "C", "C", "C", "C", "C", "C", "C", "C", "C", "C", "C", "C", "C", "C", "C", "C", "C", "C", "C", "C", "C", "C", "C", "C", "C", "C", "C", "C", "C", "C", "C", "C", "C", "C", "C", "C", "C", "C", "C", "C", "C", "C", "C", "C", "C", "C", "C", "C", "C", "C", "C", "C", "C", "C", "C", "C", "C", "C", "C", "C", "C", "C", "C", "C", "C", "C", "C", "C", "C", "C", "C", "C", "C", "C", "C", "C", "C", "C", "C", "C", "C", "C", "C", "C", "C", "C", "C", "C", "C", "C", "C", "C", "C", "C", "C", "C", "C", "C", "C", "C", "C", "C", "C", "C", "C", "C", "C", "C", "C", "C", "C", "C", "C", "C", "C", "C", "C", "C", "C", "C", "C", "C", "C", "C", "C", "C", "C", "C", "C", "C", "C", "C", "C", "C", "C", "C", "C", "C", "H", "H", "H", "H", "H", "H", "H", "H", "Yb", "Ge", "Ge", "Yb", "Ge", "Ge", "Yb", "Ge", "Yb", "Ge", "Ge", "Yb", "Ge", "Ge", "Yb", "Ge", "Yb", "Ge", "Ge", "Yb", "Ge", "Ge", "Yb", "Ge", "Yb", "Ge", "Ge", "Yb", "Ge", "Ge", "Yb", "H", "H", "H", "H", "H", "H", "H", "H", "C", "C", "C", "C", "C", "C", "C", "C", "C", "C", "C", "C", "C", "C", "C", "C", "C", "C", "C", "C", "C", "C", "C", "C", "C", "C", "C", "C", "C", "C", "C", "C", "C", "C", "C", "C", "C", "C", "C", "C", "C", "C", "C", "C", "C", "C", "C", "C", "C", "C", "C", "C", "C", "C", "C", "C", "C", "C", "C", "C", "C", "C", "C", "C", "C", "C", "C", "C", "C", "C", "C", "C", "C", "C", "C", "C", "C", "C", "C", "C", "C", "C", "C", "C", "C", "C", "C", "C", "C", "C", "C", "C", "C", "C", "C", "C", "C", "C", "C", "C", "C", "C", "C", "C", "C", "C", "C", "C", "C", "C", "C", "C", "C", "C", "C", "C", "C", "C", "C", "C", "C", "C", "C", "C", "C", "C", "C", "C", "C", "C", "C", "C", "C", "C", "C", "C", "C", "C", "C", "C", "C", "C", "C", "C", "C", "C", "C", "C", "C", "C", "C", "C", "H", "H", "H", "H", "H", "H", "H", "H", "Yb", "Ge", "Ge", "Yb", "Ge", "Ge", "Yb", "Ge", "Yb", "Ge", "Ge", "Yb", "Ge", "Ge", "Yb", "Ge", "Yb", "Ge", "Ge", "Yb", "Ge", "Ge", "Yb"], "cartesian_positions_angstrom": [[-4.531, -3.863, -15.005], [-4.685, 2.365, -14.591], [-5.776, -0.532, -13.896], [-2.41, -3.711, -13.651], [-1.05, 1.045, -13.505], [-3.741, 0.18, -12.561], [-1.932, -1.598, -12.471], [-4.878, -2.725, -11.972], [-6.256, 1.274, -9.837], [-6.294, -1.232, -9.838], [-1.247, -1.26, -9.831], [-3.797, 1.251, -9.835], [-3.765, -1.229, -9.824], [-1.247, 1.249, -9.838], [-3.801, 3.768, -9.829], [-3.727, -3.79, -9.812], [-5.836, 1.267, -8.826], [-4.222, 1.265, -8.829], [-5.843, -1.25, -8.831], [-0.812, -1.255, -8.828], [-4.229, -1.255, -8.83], [-4.228, -6.298, -8.818], [-5.854, -3.77, -8.838], [-4.227, -3.774, -8.824], [-6.2, 0.011, -8.019], [-3.871, 2.519, -8.014], [-1.164, -2.509, -8.017], [-1.164, 0.001, -8.02], [-3.872, 0.005, -8.018], [-3.872, -5.036, -8.015], [-6.202, -2.51, -8.024], [-3.875, -2.509, -8.019], [-2.517, -5.034, -7.207], [-2.517, 2.516, -7.209], [-5.039, -2.517, -7.03], [-5.037, 5.037, -7.029], [-5.035, 0.003, -7.031], [-5.04, 2.522, -7.026], [-2.516, 0.001, -7.213], [-2.519, -2.514, -7.214], [-5.034, -3.773, -6.179], [-5.036, 1.262, -6.182], [-2.517, -1.256, -6.284], [-2.514, -6.291, -6.275], [-5.041, 3.78, -6.17], [-2.52, 1.257, -6.282], [-2.514, -3.769, -6.283], [-5.034, -1.256, -6.175], [-3.761, -3.774, -5.34], [-3.76, -1.258, -5.338], [-6.304, 1.262, -5.337], [-1.278, -1.256, -5.334], [-3.766, 1.257, -5.338], [-3.763, -6.289, -5.334], [-6.305, -3.773, -5.336], [-6.303, -1.256, -5.333], [-1.272, -2.515, -4.449], [-3.764, 2.518, -4.452], [-1.272, 0.003, -4.448], [-3.763, -2.515, -4.45], [-3.763, -5.03, -4.448], [-3.764, 0.0, -4.449], [-6.307, 0.005, -4.448], [-6.308, -2.515, -4.447], [-2.518, -5.036, -3.561], [-2.518, -2.518, -3.561], [-2.518, 0.0, -3.561], [-5.036, -2.518, -3.561], [-5.036, 0.0, -3.561], [-5.036, 2.518, -3.561], [-2.518, -7.553, -3.561], [-5.036, -5.036, -3.561], [-2.518, -3.777, -2.67], [-2.518, -1.259, -2.67], [-2.518, 1.259, -2.67], [-5.036, -1.259, -2.67], [-5.036, 1.259, -2.67], [-5.036, 3.777, -2.67], [-2.518, -6.294, -2.67], [-5.036, -3.777, -2.67], [-6.294, -1.259, -1.78], [-6.294, 1.259, -1.78], [-1.259, -1.259, -1.78], [-3.777, -3.777, -1.78], [-3.777, -1.259, -1.78], [-3.777, 1.259, -1.78], [-6.294, -3.777, -1.78], [-1.259, 1.259, -1.78], [-6.294, 0.0, -0.89], [-1.259, -2.518, -0.89], [-1.259, 0.0, -0.89], [-3.777, -2.518, -0.89], [-3.777, 0.0, -0.89], [-3.777, 2.518, -0.89], [-6.294, -2.518, -0.89], [-3.777, -5.036, -0.89], [-5.036, -2.518, 0.0], [-5.036, 0.0, 0.0], [-5.036, 2.518, 0.0], [-2.518, -5.036, 0.0], [-2.518, -2.518, 0.0], [-2.518, 0.0, 0.0], [-5.036, -5.036, 0.0], [-2.518, -7.553, 0.0], [-5.036, -1.259, 0.89], [-5.036, 1.259, 0.89], [-5.036, 3.777, 0.89], [-2.518, -3.777, 0.89], [-2.518, -1.259, 0.89], [-2.518, 1.259, 0.89], [-5.036, -3.777, 0.89], [-2.518, -6.294, 0.89], [-3.777, -3.777, 1.78], [-3.777, -1.259, 1.78], [-3.777, 1.259, 1.78], [-6.294, -1.259, 1.78], [-6.294, 1.259, 1.78], [-1.259, -1.259, 1.78], [-1.259, 1.259, 1.78], [-6.294, -3.777, 1.78], [-3.777, -2.518, 2.67], [-3.777, 0.0, 2.67], [-3.777, 2.518, 2.67], [-6.294, 0.0, 2.67], [-1.259, -2.518, 2.67], [-1.259, 0.0, 2.67], [-3.777, -5.036, 2.67], [-6.294, -2.518, 2.67], [-2.518, -5.036, 3.561], [-2.518, -2.518, 3.561], [-2.518, 0.0, 3.561], [-5.036, -2.518, 3.561], [-5.036, 0.0, 3.561], [-5.036, 2.518, 3.561], [-2.518, -7.553, 3.561], [-5.036, -5.036, 3.561], [-2.521, -3.777, 4.398], [-2.518, 1.259, 4.398], [-5.036, -1.259, 4.491], [-5.038, 3.776, 4.49], [-2.521, -1.259, 4.494], [-5.036, 1.258, 4.405], [-5.035, -3.777, 4.409], [-2.514, -6.294, 4.498], [-3.781, 1.257, 5.246], [-1.259, -3.777, 5.244], [-3.778, -1.259, 5.418], [-3.778, -3.775, 5.253], [-1.261, -1.255, 5.416], [-1.258, 1.256, 5.252], [-6.291, -1.261, 5.421], [-3.777, 3.777, 5.413], [-3.776, 0.094, 6.231], [-1.263, 0.092, 6.238], [-1.26, -2.611, 6.224], [-3.776, -2.609, 6.235], [-6.297, -2.611, 6.238], [-6.289, 0.096, 6.23], [-3.778, 2.426, 6.226], [-3.776, -4.943, 6.234], [-5.033, 0.454, 7.043], [-2.521, 0.444, 7.046], [-5.035, -2.968, 7.04], [-2.514, -4.587, 7.041], [-5.037, 2.071, 7.031], [-2.514, -2.965, 7.044], [-5.038, -4.593, 7.042], [-2.52, -8.006, 7.048], [-5.039, -2.468, 8.025], [-2.534, 2.493, 8.049], [-2.52, 0.022, 8.054], [-5.039, 2.493, 8.037], [-5.026, 0.033, 8.053], [-2.514, -5.029, 8.047], [-2.521, -7.582, 8.058], [-2.504, -2.527, 8.05], [-4.71, -3.669, 10.439], [-3.378, 0.824, 10.832], [-5.058, 2.674, 10.87], [-6.064, -0.039, 11.768], [-3.795, -6.236, 11.948], [-7.004, -2.875, 12.254], [-2.317, -1.48, 12.862], [-3.635, -4.147, 13.391], [-3.776, 2.099, 13.981], [-4.942, -0.949, 14.501], [-1.517, -4.025, 14.73], [-2.74, -6.759, 15.207], [-2.939, -0.42, 15.856], [-0.971, -2.018, 16.13], [-4.016, -3.217, 16.509], [-2.932, 1.734, 17.084], [-5.517, 0.314, 17.695], [-6.711, -2.716, 18.061], [-3.283, -5.796, 18.327], [-1.978, -0.964, 18.986], [-4.711, -2.18, 19.481], [-2.757, -3.802, 19.698], [-3.296, 2.588, 20.195], [-7.04, -11.442, -15.136], [-7.19, -5.164, -14.476], [-8.311, -8.108, -13.979], [-4.938, -11.289, -13.738], [-3.578, -6.516, -13.392], [-6.337, -7.494, -12.538], [-4.538, -9.222, -12.476], [-7.538, -10.475, -12.204], [-8.818, -6.284, -9.831], [-8.83, -8.786, -9.836], [-3.807, -8.813, -9.834], [-6.281, -6.308, -9.837], [-6.252, -8.789, -9.816], [-3.798, -6.31, -9.827], [-6.348, -3.789, -9.831], [-6.27, -11.334, -9.833], [-9.253, -6.288, -8.827], [-5.844, -6.296, -8.835], [-9.262, -8.805, -8.824], [-4.221, -8.813, -8.824], [-5.83, -8.812, -8.807], [-5.845, -13.846, -8.833], [-9.268, -11.327, -8.816], [-5.837, -11.328, -8.821], [-8.9, -7.543, -8.017], [-6.2, -5.038, -8.025], [-3.867, -10.071, -8.011], [-3.871, -7.557, -8.013], [-6.195, -7.548, -8.014], [-6.2, -12.59, -8.02], [-8.906, -10.066, -8.021], [-6.198, -10.07, -8.012], [-5.034, -12.589, -7.031], [-5.04, -5.027, -7.03], [-7.553, -10.069, -7.21], [-7.553, -2.513, -7.208], [-7.546, -7.547, -7.208], [-7.548, -5.033, -7.208], [-5.034, -7.551, -7.025], [-5.031, -10.069, -7.024], [-7.554, -11.328, -6.281], [-7.554, -6.29, -6.276], [-5.034, -8.809, -6.178], [-5.036, -13.847, -6.181], [-7.551, -3.774, -6.28], [-5.033, -6.289, -6.174], [-5.033, -11.331, -6.173], [-7.554, -8.809, -6.283], [-6.307, -11.33, -5.337], [-6.307, -8.81, -5.339], [-8.798, -6.293, -5.334], [-3.763, -8.807, -5.336], [-6.306, -6.293, -5.337], [-6.309, -13.848, -5.34], [-8.8, -11.329, -5.339], [-8.8, -8.812, -5.338], [-3.764, -10.067, -4.45], [-6.307, -5.034, -4.45], [-3.762, -7.549, -4.447], [-6.308, -10.07, -4.45], [-6.307, -12.589, -4.451], [-6.307, -7.553, -4.449], [-8.799, -7.554, -4.449], [-8.798, -10.071, -4.45], [-5.035, -12.589, -3.561], [-5.035, -10.071, -3.561], [-5.035, -7.553, -3.561], [-7.553, -10.071, -3.561], [-7.553, -7.553, -3.561], [-7.553, -5.036, -3.561], [-5.035, -15.106, -3.561], [-7.553, -12.589, -3.561], [-5.035, -11.33, -2.67], [-5.035, -8.812, -2.67], [-5.035, -6.294, -2.67], [-7.553, -8.812, -2.67], [-7.553, -6.294, -2.67], [-7.553, -3.777, -2.67], [-5.035, -13.848, -2.67], [-7.553, -11.33, -2.67], [-8.812, -8.812, -1.78], [-8.812, -6.294, -1.78], [-3.777, -8.812, -1.78], [-6.294, -11.33, -1.78], [-6.294, -8.812, -1.78], [-6.294, -6.294, -1.78], [-8.812, -11.33, -1.78], [-3.777, -6.294, -1.78], [-8.812, -7.553, -0.89], [-3.777, -10.071, -0.89], [-3.777, -7.553, -0.89], [-6.294, -10.071, -0.89], [-6.294, -7.553, -0.89], [-6.294, -5.036, -0.89], [-8.812, -10.071, -0.89], [-6.294, -12.589, -0.89], [-7.553, -10.071, 0.0], [-7.553, -7.553, 0.0], [-7.553, -5.036, 0.0], [-5.035, -12.589, 0.0], [-5.035, -10.071, 0.0], [-5.035, -7.553, 0.0], [-7.553, -12.589, 0.0], [-5.035, -15.106, 0.0], [-7.553, -8.812, 0.89], [-7.553, -6.294, 0.89], [-7.553, -3.777, 0.89], [-5.035, -11.33, 0.89], [-5.035, -8.812, 0.89], [-5.035, -6.294, 0.89], [-7.553, -11.33, 0.89], [-5.035, -13.848, 0.89], [-6.294, -11.33, 1.78], [-6.294, -8.812, 1.78], [-6.294, -6.294, 1.78], [-8.812, -8.812, 1.78], [-8.812, -6.294, 1.78], [-3.777, -8.812, 1.78], [-3.777, -6.294, 1.78], [-8.812, -11.33, 1.78], [-6.294, -10.071, 2.67], [-6.294, -7.553, 2.67], [-6.294, -5.036, 2.67], [-8.812, -7.553, 2.67], [-3.777, -10.071, 2.67], [-3.777, -7.553, 2.67], [-6.294, -12.589, 2.67], [-8.812, -10.071, 2.67], [-5.035, -12.589, 3.561], [-5.035, -10.071, 3.561], [-5.035, -7.553, 3.561], [-7.553, -10.071, 3.561], [-7.553, -7.553, 3.561], [-7.553, -5.036, 3.561], [-5.035, -15.106, 3.561], [-7.553, -12.589, 3.561], [-5.036, -11.33, 4.491], [-5.035, -6.294, 4.49], [-7.553, -8.813, 4.399], [-7.549, -3.776, 4.397], [-5.034, -8.812, 4.41], [-7.554, -6.294, 4.495], [-7.554, -11.331, 4.494], [-5.037, -13.847, 4.409], [-6.294, -6.297, 5.415], [-3.778, -11.332, 5.417], [-6.293, -8.812, 5.251], [-6.296, -11.33, 5.415], [-3.774, -8.811, 5.248], [-3.777, -6.295, 5.417], [-8.815, -8.812, 5.25], [-6.291, -3.774, 5.252], [-6.294, -7.646, 6.231], [-3.774, -7.646, 6.232], [-3.778, -9.977, 6.228], [-6.29, -9.981, 6.233], [-8.816, -9.981, 6.232], [-8.81, -7.646, 6.234], [-6.298, -4.944, 6.227], [-6.295, -12.68, 6.232], [-7.552, -7.997, 7.043], [-5.033, -7.999, 7.042], [-7.553, -9.622, 7.032], [-5.036, -13.038, 7.041], [-7.556, -4.589, 7.038], [-5.034, -9.618, 7.038], [-7.555, -13.039, 7.036], [-5.036, -14.66, 7.048], [-7.561, -10.072, 8.038], [-5.052, -5.072, 8.036], [-5.039, -7.572, 8.047], [-7.558, -5.01, 8.044], [-7.543, -7.562, 8.047], [-5.03, -12.601, 8.047], [-5.039, -15.098, 8.052], [-5.018, -10.056, 8.045], [-7.154, -11.242, 10.492], [-5.915, -6.679, 10.78], [-7.662, -4.886, 10.886], [-8.557, -7.611, 11.783], [-6.277, -13.823, 11.961], [-9.469, -10.44, 12.295], [-4.864, -9.015, 12.872], [-6.142, -11.724, 13.41], [-6.299, -5.429, 13.969], [-7.459, -8.489, 14.523], [-4.029, -11.571, 14.73], [-5.259, -14.324, 15.203], [-5.44, -7.967, 15.856], [-3.468, -9.564, 16.122], [-6.532, -10.781, 16.48], [-5.432, -5.813, 17.079], [-8.028, -7.249, 17.652], [-9.255, -10.321, 18.026], [-5.801, -13.368, 18.279], [-4.475, -8.519, 18.949], [-7.225, -9.758, 19.388], [-5.271, -11.362, 19.619], [-5.813, -4.962, 20.181]]}, "structure_relaxed_in_r2scan": {"lattice_angstrom": [[-5.035, 5.035, 0.0], [-5.035, -15.106, 0.0], [0.172, 4.002, 35.201]], "species": ["Ge", "Yb", "Ge", "Ge", "Yb", "Ge", "Ge", "Yb", "H", "H", "H", "H", "H", "H", "H", "H", "C", "C", "C", "C", "C", "C", "C", "C", "C", "C", "C", "C", "C", "C", "C", "C", "C", "C", "C", "C", "C", "C", "C", "C", "C", "C", "C", "C", "C", "C", "C", "C", "C", "C", "C", "C", "C", "C", "C", "C", "C", "C", "C", "C", "C", "C", "C", "C", "C", "C", "C", "C", "C", "C", "C", "C", "C", "C", "C", "C", "C", "C", "C", "C", "C", "C", "C", "C", "C", "C", "C", "C", "C", "C", "C", "C", "C", "C", "C", "C", "C", "C", "C", "C", "C", "C", "C", "C", "C", "C", "C", "C", "C", "C", "C", "C", "C", "C", "C", "C", "C", "C", "C", "C", "C", "C", "C", "C", "C", "C", "C", "C", "C", "C", "C", "C", "C", "C", "C", "C", "C", "C", "C", "C", "C", "C", "C", "C", "C", "C", "C", "C", "C", "C", "C", "C", "C", "C", "C", "C", "C", "C", "C", "C", "C", "C", "C", "C", "C", "C", "C", "C", "H", "H", "H", "H", "H", "H", "H", "H", "Yb", "Ge", "Ge", "Yb", "Ge", "Ge", "Yb", "Ge", "Yb", "Ge", "Ge", "Yb", "Ge", "Ge", "Yb", "Ge", "Yb", "Ge", "Ge", "Yb", "Ge", "Ge", "Yb", "Ge", "Yb", "Ge", "Ge", "Yb", "Ge", "Ge", "Yb", "H", "H", "H", "H", "H", "H", "H", "H", "C", "C", "C", "C", "C", "C", "C", "C", "C", "C", "C", "C", "C", "C", "C", "C", "C", "C", "C", "C", "C", "C", "C", "C", "C", "C", "C", "C", "C", "C", "C", "C", "C", "C", "C", "C", "C", "C", "C", "C", "C", "C", "C", "C", "C", "C", "C", "C", "C", "C", "C", "C", "C", "C", "C", "C", "C", "C", "C", "C", "C", "C", "C", "C", "C", "C", "C", "C", "C", "C", "C", "C", "C", "C", "C", "C", "C", "C", "C", "C", "C", "C", "C", "C", "C", "C", "C", "C", "C", "C", "C", "C", "C", "C", "C", "C", "C", "C", "C", "C", "C", "C", "C", "C", "C", "C", "C", "C", "C", "C", "C", "C", "C", "C", "C", "C", "C", "C", "C", "C", "C", "C", "C", "C", "C", "C", "C", "C", "C", "C", "C", "C", "C", "C", "C", "C", "C", "C", "C", "C", "C", "C", "C", "C", "C", "C", "C", "C", "C", "C", "C", "C", "H", "H", "H", "H", "H", "H", "H", "H", "Yb", "Ge", "Ge", "Yb", "Ge", "Ge", "Yb", "Ge", "Yb", "Ge", "Ge", "Yb", "Ge", "Ge", "Yb", "Ge", "Yb", "Ge", "Ge", "Yb", "Ge", "Ge", "Yb"], "cartesian_positions_angstrom": [[-4.639, -3.814, -14.907], [-4.748, 2.287, -14.501], [-5.826, -0.667, -13.896], [-2.437, -3.769, -13.541], [-1.117, 1.11, -13.456], [-3.737, 0.108, -12.697], [-1.881, -1.548, -12.675], [-4.79, -2.715, -12.173], [-6.26, 1.263, -9.848], [-6.288, -1.248, -9.84], [-1.234, -1.261, -9.839], [-3.801, 1.258, -9.846], [-3.772, -1.242, -9.833], [-1.243, 1.253, -9.843], [-3.81, 3.761, -9.846], [-3.757, -3.793, -9.833], [-5.841, 1.26, -8.838], [-4.222, 1.26, -8.838], [-5.847, -1.261, -8.833], [-0.811, -1.258, -8.832], [-4.223, -1.26, -8.833], [-4.229, -6.296, -8.83], [-5.848, -3.779, -8.834], [-4.223, -3.778, -8.833], [-6.203, 0.002, -8.026], [-3.865, 2.517, -8.026], [-1.169, -2.517, -8.025], [-1.17, -0.001, -8.024], [-3.869, 0.003, -8.025], [-3.867, -5.038, -8.024], [-6.205, -2.52, -8.024], [-3.864, -2.518, -8.026], [-2.517, -5.036, -7.214], [-2.517, 2.519, -7.214], [-5.034, -2.519, -7.035], [-5.037, 5.036, -7.033], [-5.037, 0.001, -7.033], [-5.036, 2.517, -7.035], [-2.52, 0.002, -7.217], [-2.516, -2.516, -7.216], [-5.036, -3.777, -6.181], [-5.036, 1.261, -6.18], [-2.517, -1.257, -6.289], [-2.518, -6.296, -6.287], [-5.035, 3.775, -6.181], [-2.517, 1.258, -6.287], [-2.517, -3.774, -6.29], [-5.036, -1.258, -6.181], [-3.763, -3.776, -5.343], [-3.765, -1.259, -5.343], [-6.308, 1.259, -5.341], [-1.271, -1.259, -5.343], [-3.765, 1.26, -5.342], [-3.766, -6.293, -5.342], [-6.308, -3.776, -5.341], [-6.306, -1.259, -5.342], [-1.272, -2.517, -4.451], [-3.763, 2.519, -4.452], [-1.273, -0.001, -4.452], [-3.763, -2.517, -4.452], [-3.763, -5.034, -4.451], [-3.763, 0.0, -4.452], [-6.308, 0.001, -4.451], [-6.307, -2.518, -4.451], [-2.518, -5.036, -3.561], [-2.518, -2.518, -3.561], [-2.518, 0.0, -3.561], [-5.036, -2.518, -3.561], [-5.036, 0.0, -3.561], [-5.036, 2.518, -3.561], [-2.518, -7.553, -3.561], [-5.036, -5.036, -3.561], [-2.518, -3.777, -2.67], [-2.518, -1.259, -2.67], [-2.518, 1.259, -2.67], [-5.036, -1.259, -2.67], [-5.036, 1.259, -2.67], [-5.036, 3.777, -2.67], [-2.518, -6.294, -2.67], [-5.036, -3.777, -2.67], [-6.294, -1.259, -1.78], [-6.294, 1.259, -1.78], [-1.259, -1.259, -1.78], [-3.777, -3.777, -1.78], [-3.777, -1.259, -1.78], [-3.777, 1.259, -1.78], [-6.294, -3.777, -1.78], [-1.259, 1.259, -1.78], [-6.294, 0.0, -0.89], [-1.259, -2.518, -0.89], [-1.259, 0.0, -0.89], [-3.777, -2.518, -0.89], [-3.777, 0.0, -0.89], [-3.777, 2.518, -0.89], [-6.294, -2.518, -0.89], [-3.777, -5.036, -0.89], [-5.036, -2.518, 0.0], [-5.036, 0.0, 0.0], [-5.036, 2.518, 0.0], [-2.518, -5.036, 0.0], [-2.518, -2.518, 0.0], [-2.518, 0.0, 0.0], [-5.036, -5.036, 0.0], [-2.518, -7.553, 0.0], [-5.036, -1.259, 0.89], [-5.036, 1.259, 0.89], [-5.036, 3.777, 0.89], [-2.518, -3.777, 0.89], [-2.518, -1.259, 0.89], [-2.518, 1.259, 0.89], [-5.036, -3.777, 0.89], [-2.518, -6.294, 0.89], [-3.777, -3.777, 1.78], [-3.777, -1.259, 1.78], [-3.777, 1.259, 1.78], [-6.294, -1.259, 1.78], [-6.294, 1.259, 1.78], [-1.259, -1.259, 1.78], [-1.259, 1.259, 1.78], [-6.294, -3.777, 1.78], [-3.777, -2.518, 2.67], [-3.777, 0.0, 2.67], [-3.777, 2.518, 2.67], [-6.294, 0.0, 2.67], [-1.259, -2.518, 2.67], [-1.259, 0.0, 2.67], [-3.777, -5.036, 2.67], [-6.294, -2.518, 2.67], [-2.518, -5.036, 3.561], [-2.518, -2.518, 3.561], [-2.518, 0.0, 3.561], [-5.036, -2.518, 3.561], [-5.036, 0.0, 3.561], [-5.036, 2.518, 3.561], [-2.518, -7.553, 3.561], [-5.036, -5.036, 3.561], [-2.519, -3.776, 4.405], [-2.516, 1.258, 4.405], [-5.035, -1.26, 4.502], [-5.034, 3.776, 4.502], [-2.517, -1.26, 4.502], [-5.035, 1.259, 4.409], [-5.036, -3.778, 4.406], [-2.518, -6.295, 4.502], [-3.774, 1.256, 5.255], [-1.26, -3.776, 5.256], [-3.776, -1.257, 5.431], [-3.777, -3.776, 5.257], [-1.259, -1.26, 5.433], [-1.258, 1.258, 5.256], [-6.296, -1.258, 5.431], [-3.774, 3.774, 5.432], [-3.776, 0.092, 6.248], [-1.258, 0.09, 6.246], [-1.256, -2.61, 6.246], [-3.777, -2.607, 6.245], [-6.295, -2.608, 6.243], [-6.294, 0.091, 6.248], [-3.777, 2.425, 6.244], [-3.777, -4.946, 6.246], [-5.035, 0.448, 7.06], [-2.515, 0.446, 7.058], [-5.038, -2.964, 7.052], [-2.521, -4.588, 7.056], [-5.034, 2.068, 7.057], [-2.517, -2.964, 7.058], [-5.035, -4.589, 7.054], [-2.518, -8.004, 7.057], [-5.041, -2.499, 8.05], [-2.525, 2.474, 8.068], [-2.517, 0.034, 8.069], [-5.038, 2.491, 8.065], [-5.029, 0.032, 8.072], [-2.518, -5.022, 8.063], [-2.519, -7.585, 8.068], [-2.51, -2.536, 8.066], [-4.846, -3.921, 10.629], [-3.523, 0.673, 11.082], [-5.164, 2.529, 11.083], [-6.179, -0.092, 11.864], [-3.821, -6.32, 11.933], [-6.937, -2.92, 12.317], [-2.302, -1.521, 12.926], [-3.764, -4.132, 13.342], [-3.827, 2.043, 13.951], [-4.991, -1.019, 14.379], [-1.563, -3.976, 14.598], [-2.793, -6.662, 15.049], [-2.932, -0.368, 15.684], [-0.842, -1.926, 15.965], [-3.939, -3.148, 16.306], [-2.943, 1.896, 16.798], [-5.455, 0.359, 17.332], [-6.687, -2.752, 17.657], [-3.207, -5.687, 17.95], [-1.95, -0.769, 18.573], [-4.635, -2.005, 19.037], [-2.557, -3.604, 19.229], [-3.075, 2.755, 19.668], [-7.164, -11.375, -14.96], [-7.268, -5.256, -14.494], [-8.351, -8.204, -13.937], [-4.967, -11.32, -13.579], [-3.642, -6.446, -13.441], [-6.277, -7.458, -12.693], [-4.418, -9.104, -12.708], [-7.356, -10.294, -12.258], [-8.841, -6.29, -9.849], [-8.837, -8.797, -9.849], [-3.814, -8.818, -9.843], [-6.273, -6.302, -9.844], [-6.261, -8.794, -9.843], [-3.804, -6.298, -9.84], [-6.31, -3.794, -9.834], [-6.259, -11.342, -9.849], [-9.259, -6.294, -8.839], [-5.848, -6.297, -8.837], [-9.261, -8.81, -8.836], [-4.227, -8.813, -8.832], [-5.844, -8.812, -8.83], [-5.848, -13.849, -8.836], [-9.264, -11.33, -8.829], [-5.841, -11.329, -8.83], [-8.902, -7.551, -8.027], [-6.202, -5.04, -8.024], [-3.866, -10.071, -8.027], [-3.871, -7.556, -8.02], [-6.204, -7.553, -8.022], [-6.204, -12.588, -8.026], [-8.902, -10.069, -8.027], [-6.206, -10.071, -8.025], [-5.034, -12.589, -7.032], [-5.036, -5.035, -7.032], [-7.554, -10.071, -7.216], [-7.555, -2.518, -7.214], [-7.554, -7.553, -7.218], [-7.554, -5.039, -7.217], [-5.038, -7.555, -7.029], [-5.033, -10.073, -7.036], [-7.55, -11.328, -6.288], [-7.553, -6.297, -6.29], [-5.035, -8.816, -6.18], [-5.035, -13.848, -6.181], [-7.553, -3.78, -6.288], [-5.038, -6.295, -6.18], [-5.036, -11.329, -6.181], [-7.553, -8.81, -6.289], [-6.306, -11.33, -5.341], [-6.306, -8.812, -5.343], [-8.798, -6.295, -5.344], [-3.765, -8.814, -5.342], [-6.309, -6.293, -5.34], [-6.306, -13.848, -5.342], [-8.798, -11.33, -5.344], [-8.799, -8.811, -5.342], [-3.763, -10.073, -4.452], [-6.308, -5.035, -4.451], [-3.763, -7.554, -4.452], [-6.308, -10.069, -4.451], [-6.308, -12.59, -4.451], [-6.309, -7.554, -4.452], [-8.798, -7.552, -4.451], [-8.798, -10.071, -4.452], [-5.035, -12.589, -3.561], [-5.035, -10.071, -3.561], [-5.035, -7.553, -3.561], [-7.553, -10.071, -3.561], [-7.553, -7.553, -3.561], [-7.553, -5.036, -3.561], [-5.035, -15.106, -3.561], [-7.553, -12.589, -3.561], [-5.035, -11.33, -2.67], [-5.035, -8.812, -2.67], [-5.035, -6.294, -2.67], [-7.553, -8.812, -2.67], [-7.553, -6.294, -2.67], [-7.553, -3.777, -2.67], [-5.035, -13.848, -2.67], [-7.553, -11.33, -2.67], [-8.812, -8.812, -1.78], [-8.812, -6.294, -1.78], [-3.777, -8.812, -1.78], [-6.294, -11.33, -1.78], [-6.294, -8.812, -1.78], [-6.294, -6.294, -1.78], [-8.812, -11.33, -1.78], [-3.777, -6.294, -1.78], [-8.812, -7.553, -0.89], [-3.777, -10.071, -0.89], [-3.777, -7.553, -0.89], [-6.294, -10.071, -0.89], [-6.294, -7.553, -0.89], [-6.294, -5.036, -0.89], [-8.812, -10.071, -0.89], [-6.294, -12.589, -0.89], [-7.553, -10.071, 0.0], [-7.553, -7.553, 0.0], [-7.553, -5.036, 0.0], [-5.035, -12.589, 0.0], [-5.035, -10.071, 0.0], [-5.035, -7.553, 0.0], [-7.553, -12.589, 0.0], [-5.035, -15.106, 0.0], [-7.553, -8.812, 0.89], [-7.553, -6.294, 0.89], [-7.553, -3.777, 0.89], [-5.035, -11.33, 0.89], [-5.035, -8.812, 0.89], [-5.035, -6.294, 0.89], [-7.553, -11.33, 0.89], [-5.035, -13.848, 0.89], [-6.294, -11.33, 1.78], [-6.294, -8.812, 1.78], [-6.294, -6.294, 1.78], [-8.812, -8.812, 1.78], [-8.812, -6.294, 1.78], [-3.777, -8.812, 1.78], [-3.777, -6.294, 1.78], [-8.812, -11.33, 1.78], [-6.294, -10.071, 2.67], [-6.294, -7.553, 2.67], [-6.294, -5.036, 2.67], [-8.812, -7.553, 2.67], [-3.777, -10.071, 2.67], [-3.777, -7.553, 2.67], [-6.294, -12.589, 2.67], [-8.812, -10.071, 2.67], [-5.035, -12.589, 3.561], [-5.035, -10.071, 3.561], [-5.035, -7.553, 3.561], [-7.553, -10.071, 3.561], [-7.553, -7.553, 3.561], [-7.553, -5.036, 3.561], [-5.035, -15.106, 3.561], [-7.553, -12.589, 3.561], [-5.035, -11.329, 4.502], [-5.036, -6.296, 4.503], [-7.552, -8.811, 4.406], [-7.554, -3.776, 4.407], [-5.036, -8.812, 4.406], [-7.553, -6.294, 4.502], [-7.552, -11.329, 4.502], [-5.035, -13.847, 4.407], [-6.295, -6.296, 5.433], [-3.775, -11.328, 5.432], [-6.294, -8.81, 5.255], [-6.294, -11.328, 5.431], [-3.778, -8.811, 5.255], [-3.777, -6.297, 5.433], [-8.812, -8.811, 5.257], [-6.295, -3.778, 5.256], [-6.292, -7.645, 6.247], [-3.779, -7.647, 6.247], [-3.778, -9.978, 6.245], [-6.293, -9.978, 6.245], [-8.813, -9.981, 6.245], [-8.812, -7.641, 6.246], [-6.296, -4.945, 6.246], [-6.295, -12.679, 6.244], [-7.554, -7.997, 7.056], [-5.036, -8.0, 7.062], [-7.553, -9.617, 7.049], [-5.036, -13.038, 7.054], [-7.553, -4.59, 7.055], [-5.035, -9.619, 7.058], [-7.553, -13.044, 7.048], [-5.036, -14.66, 7.059], [-7.56, -10.039, 8.065], [-5.045, -5.06, 8.049], [-5.036, -7.578, 8.07], [-7.552, -5.013, 8.063], [-7.547, -7.573, 8.063], [-5.033, -12.609, 8.062], [-5.043, -15.087, 8.066], [-5.024, -10.04, 8.068], [-7.392, -11.476, 10.659], [-6.03, -6.873, 11.033], [-7.672, -5.024, 11.092], [-8.695, -7.644, 11.846], [-6.34, -13.867, 11.933], [-9.476, -10.474, 12.341], [-4.817, -9.074, 12.906], [-6.282, -11.678, 13.348], [-6.337, -5.521, 13.934], [-7.509, -8.586, 14.357], [-4.073, -11.533, 14.584], [-5.315, -14.213, 15.054], [-5.448, -7.927, 15.666], [-3.356, -9.481, 15.947], [-6.453, -10.704, 16.3], [-5.456, -5.665, 16.781], [-7.971, -7.207, 17.309], [-9.208, -10.311, 17.657], [-5.724, -13.24, 17.953], [-4.468, -8.324, 18.55], [-7.147, -9.576, 19.023], [-5.048, -11.162, 19.226], [-5.602, -4.794, 19.649]]}}], "notes_on_the_results": {"notes": ["the search could add or remove atoms at the chemical potentials given, as if from a reservoir, and the interface energy includes what that gained; had the two crystals been their only source, with pure elements left over, the same cells would give 1.14 J/m², or less if those elements reacted in turn", "the learned potential has this contact's own cell up to 6% from r²SCAN's, so its choice of cells is less sure"]}, "run_times": ["structure search with the learned potential PET-MAD (199 atoms): 1,172 s on 16 vCPUs (AMD EPYC).", "r²SCAN relaxation in our DFT code (199 atoms): 1,466 s on 16 vCPUs (Intel Xeon).", "r²SCAN relaxation of the bulk contact, strained and unstrained, in our DFT code (8 atoms): 834 s on 4 vCPUs (Intel Xeon).", "relaxation with the learned potential PET-MAD (398 atoms): 593 s on 60 vCPUs (Intel Xeon).", "r²SCAN relaxation in our DFT code (398 atoms): 2,955 s on 60 vCPUs (Intel Xeon).", "r²SCAN single point in our DFT code (398 atoms): 1,005 s on 60 vCPUs (Intel Xeon)."]}